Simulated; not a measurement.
{"formula": "EuSe2", "space_group": "I4/mcm", "property": "relaxed structure and ground state", "method": {"name": "r²SCANh", "program": "our DFT code", "in_general": "The crystal is relaxed with density functional theory in our DFT code, a plane-wave PAW code, using r²SCANh, a hybrid of r²SCAN with a tenth of exact exchange, with spin. DFT starts from a learned potential's guess (PET-MAD or PET-OMat) where that lies near the starting structure, and from the starting structure too where the guess goes far. A few collinear magnetic orders are tried wherever a moment survives, and the relaxation keeps the starting symmetry unless such an order lowers it. All this is at 0 K, for perfectly ordered crystals, without zero-point energy, spin–orbit coupling, a Hubbard U or long-range dispersion forces. Here r²SCAN relaxes each crystal first and searches its magnetic orders. r²SCANh then relaxes it again on a coarser k-mesh, and its energy is corrected to the usual mesh by the change that r²SCAN shows between the two. That leaves an error of about 2 meV per atom in an insulator, and up to 20 in a metal. Where both functionals give a crystal no moments and a gap of over 0.15 eV, and r²SCAN shows that the coarser mesh displaces its structure, that is corrected in the same way.", "caveats": ["With divalent europium a hybrid's gap can depend on the code. In HSE06, on the same structures of 18 such crystals, VASP's gap was 6 to about 75% narrower than that of our DFT code, with a median of 13%. The difference was mostly about 0.2 eV, so it matters most in narrow gaps. Our DFT code is probably nearer to HSE06's own result, since its all-electron and PAW gaps agreed within 3% in three such crystals, though no independent code has confirmed that."]}, "notes": ["Eu's 4f electrons are in the valence. Functionals often place such levels poorly, and we haven't tested r²SCANh on them."], "values": {"volume_Å3_per_atom": 26.57, "density_g_per_cm3": 6.46, "formation_energy_eV_per_atom": -1.586, "band_gap_eV": 0.81, "least_direct_gap_eV": 1.07, "magnetic_order": "antiferromagnetic", "net_spin_moment_μB_per_formula_unit": 0.0, "largest_atomic_spin_moment_μB": 6.9}, "structure": {"cell": {"a": 6.395, "c": 7.795}, "sites": [["Eu", "4a", 0, 0, 0.25], ["Se", "8h", 0.1328, 0.6328, 0]], "relaxed_in": "r²SCANh", "starting_structure": "a calculated one from the Alexandria database", "before_relaxation": {"space_group": "I4/mcm", "cell": {"a": 6.371, "c": 7.768}, "sites": [["Eu", "4a", 0, 0, 0.25], ["Se", "8h", 0.1379, 0.6379, 0]]}}, "notes_on_the_results": {"notes": ["Relaxed EuSe₂: space group I4/mcm, 6 atoms in the primitive cell, 26.57 Å³ per atom, 6.46 g/cm³", "Neighbours: Eu has 8 Se at 3.17 Å [distorted EuSe₈ square antiprism]. Se has 1 Se at 2.40 Å and 4 Eu at 3.17 Å. The shortest Eu–Eu distance is 3.90 Å.", "Formation energy: −1.586 eV per atom, from distorted bcc Eu (space group Cmme, antiferromagnetic in the lowest state that our search found in r²SCANh) and trigonal Se (space group P3_121).", "Magnetism: undecided, since r²SCANh can't rank its best parallel and opposed orders. The results here are for the one that is antiferromagnetic, with no net moment. Spins are parallel out to 3.90 Å, and opposed in all of the Eu–Eu pairs at 4.52 Å and in all at 5.97 Å. The spins form alternating (100) layers, 3.2 Å apart. The pairs that Se bridges at over 140° are Eu–Se–Eu at 5.97 Å (141°), all opposed. The moments within atomic spheres, whose radii are about 0.4 of each atom's shortest bond and so grow with it, are Eu ±6.90 μB. r²SCAN's lowest order has no gap, so the orders were also searched in r²SCAN with a U, and its best with opposed spins was then relaxed in r²SCANh, as were parallel spins. In r²SCANh it lies 0.7 meV per Eu below them, which is too little to rank them. The order that can't be ranked against this one has a net moment. In r²SCAN itself, the best order with opposed spins lies 1.1 meV per Eu above parallel spins.", "r²SCAN had relaxed the crystal to 26.12 Å³ per atom.", "Band gap (r²SCANh): 0.81 eV, indirect. The least direct gap is 1.07 eV. That is in the zone of the magnetic cell, which is twice as large as the crystal's primitive cell and folds its bands. On this structure r²SCAN's gap is 0.10 eV, and its least direct gap is 0.25 eV."]}, "run_times": {"this_calculation": ["The learned potential PET-OMat, first guess at the structure, which DFT may not use (6 atoms): 10 s on 4 vCPUs (AMD EPYC).", "Our DFT code, r²SCAN single point, 13 runs (spin-polarised): from 7 s (6 atoms, 192 k-points, light settings) to 22 s (12 atoms, 96 k-points, light settings) on 4 vCPUs (AMD EPYC), summing to 2.8 min.", "Our DFT code, r²SCAN single point, 5 runs (12 atoms, spin-polarised): from 9 s to 27 s (both of those: 288 k-points) on 16 vCPUs (AMD EPYC), summing to 89 s.", "Our DFT code, r²SCAN relaxation (6 atoms, 7×7×7 k-mesh, spin-polarised, 6 steps): 9 s on 16 vCPUs (AMD EPYC).", "Our DFT code, r²SCAN+U single point, 11 runs (spin-polarised): from 7 s (12 atoms, 36 k-points, light settings) to 16 s (12 atoms, 128 k-points) on 4 vCPUs (AMD EPYC), summing to 1.9 min.", "Our DFT code, r²SCAN+U single point (12 atoms, 64 k-points, spin-polarised, light settings): 17 s on 16 vCPUs (AMD EPYC).", "Our DFT code, r²SCANh single point, 2 runs (spin-polarised): 17 s (12 atoms, 32 k-points) and 53 s (6 atoms, 128 k-points) on 16 vCPUs.", "Our DFT code, r²SCANh single point, 2 runs (12 atoms, 64 k-points, spin-polarised): 30 to 45 s each on 32 vCPUs (AMD EPYC).", "Our DFT code, PBEsol+U single point, 7 runs (spin-polarised): from 4 s (6 atoms, 16 k-points) to 7 s (12 atoms, 8 k-points) on 4 vCPUs (AMD EPYC), summing to 38 s.", "Our DFT code, PBEsol+U search for the lowest filling of the orbitals, 3 runs (spin-polarised, light settings): from 6 s (6 atoms, 16 k-points) to 15 s (12 atoms, 8 k-points) on 4 vCPUs (AMD EPYC), summing to 33 s.", "Our DFT code, r²SCANh single point, 2 runs (spin-polarised): 92 s (6 atoms, 128 k-points) and 3.0 min (12 atoms, 32 k-points) on 16 vCPUs (Intel Xeon).", "Our DFT code, r²SCANh single point, 2 runs (12 atoms, 64 k-points, spin-polarised): 2.0 to 4.3 min each on 32 vCPUs (AMD EPYC).", "Our DFT code, r²SCANh relaxation, 2 runs (12 atoms, 64 k-points, spin-polarised, 5 steps): 1.8 to 2.8 min each on 32 vCPUs (AMD EPYC).", "Our DFT code, r²SCANh relaxation (6 atoms, 128 k-points, spin-polarised, 5 steps): 2.3 min on 16 vCPUs (Intel Xeon).", "Our DFT code, r²SCAN single point with band energies, 3 runs (12 atoms, 288 k-points, spin-polarised): from 15 s (bands at 15 k-points) to 29 s (bands at 62 k-points) on 16 vCPUs, summing to 61 s.", "Our DFT code, r²SCANh single point with band energies (12 atoms, 32 k-points, bands at 1 k-point, spin-polarised): 41 s on 16 vCPUs (AMD EPYC).", "Together these used 10 vCPU-hours."]}}